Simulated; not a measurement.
{"formula": "BaAgScTe2Se", "space_group": "Cmcm", "property": "electronic permittivity and Born charges", "method": {"name": "HSE06 perturbation theory, with the ions held, on the structure from r²SCAN+rVV10", "program": "dft", "known_error": "In our tests of HSE06 on 19 crystals without moments, the electronic permittivity was typically 2% from the measured one, and at worst 35% too low."}, "notes": ["The indices and the reflectance, at normal incidence, hold well below the gap and above the vibrations, and the polarisability is by Clausius and Mossotti's relation. A single permittivity is a mean over directions, and the single index and the reflectance follow from the mean electronic permittivity. The principal indices are listed lowest first, and the birefringence is their spread.", "Tensors have x along a and y in the plane of a and b, and a Born tensor is that of the atom at its site's listed position, with a row for each direction of the field.", "The structure's stability wasn't tested in HSE06.", "The values leave out spin–orbit coupling.", "The remaining notes are on the crystal's structure and ground state.", "r²SCAN+rVV10 puts Cu's and Ag's filled d levels too high, so such a compound's gap is typically 0.6 to 1.1 eV too narrow, and can close.", "With spin–orbit coupling a gap in r²SCAN+rVV10 is usually too narrow, so it needn't be nearer the real one than the gap without."], "caution": "Some of these results are doubtful; see the notes after them.", "structure": {"cell": {"a": 4.347, "b": 14.564, "c": 10.768}, "sites": [["Ag", "4c", 0, 0.472, 0.25], ["Ba", "4c", 0, 0.7425, 0.25], ["Sc", "4a", 0, 0, 0], ["Te", "8f", 0, 0.3635, 0.0432], ["Se", "4c", 0, 0.0722, 0.25]], "relaxed_in": "r²SCAN+rVV10", "starting_structure": "a calculated one from the Open Quantum Materials Database"}, "values": {"electronic_permittivity": 8.11, "refractive_index": 2.85, "principal_refractive_indices": [2.748, 2.867, 2.927], "birefringence": 0.179, "reflectance_below_the_gap": 0.231, "electronic_polarisability_Å3_per_formula_unit": 28.6, "electronic_permittivity_tensor": [[8.57, 0, 0], [0, 7.55, 0], [0, 0, 8.22]], "born_charges_e": [{"site": "Ag", "mean": 0.62, "tensor": [[0.74, 0, 0], [0, 0.5, 0], [0, 0, 0.6]]}, {"site": "Ba", "mean": 2.94, "tensor": [[2.45, 0, 0], [0, 3.57, 0], [0, 0, 2.81]]}, {"site": "Sc", "mean": 3.85, "tensor": [[4.78, 0, 0], [0, 2.53, -0.1], [0, 0.27, 4.25]]}, {"site": "Te", "mean": -2.42, "tensor": [[-2.92, 0, 0], [0, -2.26, 0.19], [0, 0.29, -2.08]]}, {"site": "Se", "mean": -2.57, "tensor": [[-2.13, 0, 0], [0, -2.08, 0], [0, 0, -3.51]]}]}, "ground_state": {"method": "r²SCAN+rVV10", "program": "dft", "energy_above_hull_meV_per_atom": 46, "magnetic_order": "none"}, "notes_on_the_results": {"notes": ["Those differ slightly, which adds to the error of any difference between the runs, and can by itself fail a check.", "The field's first k-mesh was too coarse, so HSE06's response is from a finer one.", "Where the gap without exact exchange is narrow or closed, as it is here, HSE06's electronic permittivity can be far off."]}, "run_times": {"this_property": ["HSE06 single point (12 atoms, 24 k-points): 21 s on 16 vCPUs (AMD EPYC).", "HSE06 DFPT permittivity and Born charges with their ground state (12 atoms, 24 k-points): 15 min on 32 vCPUs (Intel Xeon).", "r²SCAN DFPT permittivity and Born charges with their ground state (12 atoms, 24 k-points): 67 s on 16 vCPUs (AMD EPYC).", "r²SCAN DFPT permittivity and Born charges with their ground state (12 atoms, 80 k-points, 675-point k-mesh for the density and further k-points of its own for the field's response): 3.0 min on 16 vCPUs (AMD EPYC).", "HSE06 DFPT permittivity and Born charges with their ground state (12 atoms, 96 k-points, further k-points of its own for the field's response): 5.8 min on 32 vCPUs (Intel Xeon).", "Together these used 12 vCPU-hours."]}}